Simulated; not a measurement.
{"formula": "TiNbCP", "space_group": "P-6m2", "property": "plasma frequency and Fermi velocity", "method": {"name": "r²SCAN", "program": "The DFT code and BoltzTraP2 26.3.1", "known_error": "In our tests on 28 metals, its plasma frequencies missed the measured ones by 13% in the median and were mostly too high, most of all in the magnets Fe and FeSn, at 1.7 and 2.6 times the measured."}, "notes": ["BoltzTraP2 interpolated the bands from 1078 irreducible k-points. The sums over the Fermi surface are at 300 K, without spin–orbit coupling. The plasma frequency is Drude's, unscreened. All electrons are taken to have one mean free path λ, which isn't calculated. Correlations that make electrons heavier are left out."], "values": {"plasma_frequency_eV": 2.39, "rms_fermi_velocity_1e5_m_per_s": 3.51, "resistivity_times_mean_free_path_1e-16_ohm_m2": 33.9, "lowest_plasma_frequency_eV": 2.08, "highest_plasma_frequency_eV": 2.52, "resistivity_times_mean_free_path_along_best_axis_1e-16_ohm_m2": 29.5, "resistivity_times_mean_free_path_along_worst_axis_1e-16_ohm_m2": 48.3}, "structure": {"cell": {"a": 3.239, "c": 11.5}, "sites": [["Ti", "2g", 0, 0, 0.3545], ["Nb", "2h", "1/3", "2/3", 0.1509], ["C", "2i", "2/3", "1/3", 0.2579], ["P", "1a", 0, 0, 0], ["P", "1d", "1/3", "2/3", 0.5]], "relaxed_in": "r²SCAN", "starting_structure": "a calculated one from the Open Quantum Materials Database"}, "ground_state": {"method": "r²SCAN", "program": "dft", "energy_above_hull_meV_per_atom": 0, "magnetic_order": "none"}, "notes_on_the_results": {"notes": ["The plasma frequency is 2.52 eV in the ab plane and 2.08 along c, with a root mean square of 2.39. On their own k-mesh, these sums have 0.23 states per eV and atom at the Fermi level.", "The resistivity times λ is 29.5 × 10⁻¹⁶ Ω m² in the ab plane and 48.3 along c, with a harmonic mean of 33.9."]}, "run_times": {"this_property": ["r²SCAN single point with band energies, 2 runs (8 atoms, 576 k-points): 15 s (bands at 72 k-points) and 19 s (bands at 176 k-points) on 4 vCPUs (AMD EPYC).", "r²SCAN single point with band energies, 5 runs (8 atoms, 576 k-points): from 9 s (bands at 400 k-points) to 16 s (bands at 1,078 k-points) on 16 vCPUs (AMD EPYC), summing to 63 s.", "BoltzTraP2, band interpolation and Boltzmann transport, 4 runs (8 atoms, 7 bands): from 4 s (72 irreducible k-points) to 10 s (1,078 irreducible k-points) on 4 vCPUs (AMD EPYC), summing to 24 s.", "Together these used 21 vCPU-minutes."]}}